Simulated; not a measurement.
{"formula": "Li3Pa3USe8", "space_group": "R-3m", "property": "magnetic ground state among collinear orders", "method": {"name": "r²SCAN", "program": "dft", "known_error": "On compounds of Ce, Yb and the actinides in our tests, it told rightly whether a magnet has a net moment or is an antiferromagnet in 29 of 41, and gave moments to 30 of 43 that have no magnetic order. Its competing phases and elements may have used any of our builds. Put on one zero, their energies agreed within 0.13 meV per atom in nine of ten, but about one magnetic run in fifty ended in another state."}, "notes": ["The moments are spins alone, and a site's is that within a sphere whose radius is about 0.4 of its atom's shortest bond.", "A label such as Se2 counts that element's sites, in the structure's order.", "The values with spin–orbit coupling rest on a further run, with no atom moved and the spins started along c. All the others leave it out. A small change in an actinide's spin doesn't show that the coupling matters little.", "The polarisation is averaged over about 0.1 eV.", "Few compounds of Pa have been made, so a missing competing phase is likelier than usual.", "A partly filled 5f shell has several states in r²SCAN, and a calculation can end in one that is up to 0.1 eV per atom above the lowest, with another gap and another ranking of the magnetic orders.", "The moments on protactinium and uranium are the spins alone, without the orbital moment, which opposes the spin and is usually as large or larger. The real moments on protactinium and uranium, and their order, may be quite different, or they may vanish.", "r²SCAN can give a metal moments that are too large, or that the real one lacks, and can choose the wrong order."], "caution": "Some of these results are doubtful; see the notes after them.", "structure": {"cell": {"a": 8.193, "c": 19.789}, "sites": [["Li", "9d", 0.5, 0, 0.5], ["Pa", "9e", 0.5, 0, 0], ["U", "3a", 0, 0, 0], ["Se", "6c", 0, 0, 0.2466], ["Se", "18h", 0.1662, 0.8338, 0.5815]], "relaxed_in": "r²SCAN", "starting_structure": "a calculated one from the Alexandria database"}, "values": {"magnetic_order": "ferromagnetic", "kind_of_order_is_decided_in_this_method": true, "net_moment_μB_per_formula_unit": 8.0, "magnetisation_T": 0.24, "site_moments_μB": {"Pa": 1.27, "U": 2.52, "Se2": -0.03}, "spin_polarisation_at_fermi_level_percent": 100, "whole_band_gap_of_the_insulating_spin_eV": 2.37, "with_spin_orbit": {"sizes_of_spin_moments_μB": {"Pa": 1.14, "U": 2.38}, "net_spin_moment_μB_per_formula_unit": 7.66}, "without_it_on_the_same_k_points": {"sizes_of_spin_moments_μB": {"Pa": 1.27, "U": 2.52}, "net_spin_moment_μB_per_formula_unit": 8.0}, "list_of_orders": [{"order": "parallel spins", "energy_meV_per_magnetic_atom": 0}, {"order": "spins opposed in none of the Pa–Pa pairs at 4.06 Å, none of the Pa–U pairs at 4.06 Å and all of the Pa–Pa pairs at 7.06 Å", "energy_meV_per_magnetic_atom": 2.8}, {"order": "parallel spins with another filling of the orbitals", "energy_meV_per_magnetic_atom": 9.9}, {"order": "Pa opposed to U (spins opposed in none of the Pa–Pa pairs at 4.06 Å, all of the Pa–U pairs at 4.06 Å and none of the Pa–Pa pairs at 7.06 Å)", "energy_meV_per_magnetic_atom": 51}]}, "ground_state": {"method": "r²SCAN", "program": "dft", "energy_above_hull_meV_per_atom": 50}, "notes_on_the_results": {"notes": ["By their coarse meshes of k-points, the list's energies can be several meV off.", "This is the lowest state found from ten collinear starts. The list's distances and energies, per Pa or U atom, are from rougher runs with fewer k-points, on the structure relaxed from parallel spins. With the two compared states relaxed and with the full k-points, the best other state lies 9.2 meV per Pa or U atom higher. The list leaves out further states, from +54 up.", "It is a half-metal, with its gap in the minority spin. r²SCAN puts the filled 5f levels of protactinium and uranium too high and the empty ones too low, which can close a gap, and then makes its magnetic order and spin polarisation unreliable.", "Spin–orbit coupling takes the ground state's density of states at the Fermi level from 0.37 to 0.46 per eV per atom."]}}